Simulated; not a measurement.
{"formula": "Pt5GaSn", "space_group": "P4/mmm", "property": "Mössbauer parameters", "of": {"nucleus": "119Sn"}, "method": {"name": "r²SCAN", "program": "dft", "known_error": "In our tests its isomer shifts missed 27 measured ones by 0.12 mm/s on average, and its splittings were typically a quarter off, and too large for tin(II)."}, "notes": ["The parameters are for atoms at rest. Velocities are for the γ ray of 23.87 keV. The splitting has the sign of eQVzz, for the excited level's tabulated quadrupole moment Q of −132 mb (Stone, IAEA, INDC(NDS)-0833, 2021).", "The isomer shift is against CaSnO₃ or SnO₂, from the density at the nucleus by a straight line that is fitted to the measured shifts of 27 sites. How well it ranks similar crystals hasn't been tested.", "Spin–orbit coupling is left out, which can move the gradients at and beside Pt and Sn. In our tests it moved some heavy elements' by next to nothing, and Bi's in Bi₂Se₃ by over half."], "structure": {"cell": {"a": 4.004, "c": 7.156}, "sites": [["Pt", "1a", 0, 0, 0], ["Pt", "4i", 0, 0.5, 0.2826], ["Ga", "1b", 0, 0, 0.5], ["Sn", "1c", 0.5, 0.5, 0]], "relaxed_in": "r²SCAN", "starting_structure": "a calculated one from the Alexandria database"}, "values": {"sites": {"Sn": {"isomer_shift_mm_per_s": 1.25, "quadrupole_splitting_mm_per_s": 0.09, "Vzz_1e21_V_per_m2": -1.09, "asymmetry": 0, "Vzz_axis": "along c"}}}, "ground_state": {"method": "r²SCAN", "program": "dft", "energy_above_hull_meV_per_atom": 50, "magnetic_order": "none"}, "notes_on_the_results": {"notes": ["By Löwdin's projections, Sn's valence shell holds 1.39 s and 2.58 p electrons, of which the p orbital along the axis of Vzz holds 0.89 electrons, and the two across it 0.84 each on average. These counts move charge from anions to cations, so they compare only between sites with like neighbours, and to about 0.03 electron. In our tests an imbalance of under 0.2 electron followed the gradient poorly. In a few test crystals an s electron was worth about +3.6 mm/s of shift, and a p electron −0.4."]}, "run_times": {"this_property": ["r²SCAN single point with electric field gradients (7 atoms, 3,200 k-points): 8 s on 16 vCPUs (AMD EPYC).", "r²SCAN single point with electric field gradients (7 atoms, 1,536 k-points): 43 s on 4 vCPUs (Intel Xeon).", "r²SCAN single point (7 atoms, 720 k-points): 35 s on 4 vCPUs (Intel Xeon).", "Together these used 7.3 vCPU-minutes."]}}